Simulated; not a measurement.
{"formula": "Zn2TeSe", "space_group": "I-42d", "property": "relaxed structure and formation energy", "method": {"name": "r²SCAN+rVV10", "program": "dft", "known_error": "On compounds with a large volume per atom in our tests, it missed measured formation enthalpies by 0.06 eV per atom and volumes by 1.7% on average. Its competing phases and elements may have used one too. Put on one zero, their energies agreed within 0.13 meV per atom in nine of ten, but about one magnetic run in fifty ended in another state."}, "notes": ["A learned potential took the relaxation's first steps, and DFT finished it. No distortion of lower symmetry was looked for, except any that an order of spins or orbitals brings, so the crystal may be unstable against one.", "The values with spin–orbit coupling rest on a further run, with no atom moved. All the others leave it out.", "The hull is built from a list of measured and predicted phases of these elements, in the same method. Most of those were relaxed by a learned potential and then loosely by DFT, which in a few left the potential's cell as it was.", "The formation energy is relative to hcp Zn, trigonal Te and trigonal Se.", "The gap in r²SCAN+rVV10 is typically 20 to 30% too narrow, by our tests.", "With spin–orbit coupling a gap in r²SCAN+rVV10 is usually too narrow, so it needn't be nearer the real one than the gap without."], "values": {"formation_energy_eV_per_atom": -0.667, "energy_above_hull_meV_per_atom": 14, "cohesive_energy_eV_per_atom": 2.81, "band_gap_eV": 1.77, "gap_is_direct": true, "least_direct_gap_eV": 1.77, "density_g_per_cm3": 5.57, "volume_Å3_per_atom": 25.14, "magnetic_order": "none", "formation_energy_with_spin_orbit_eV_per_atom": -0.662, "band_gap_with_spin_orbit_eV": 1.58, "least_direct_gap_with_spin_orbit_eV": 1.58, "dimensions_of_bonding": 3, "is_polar": false, "nearest_neighbours_Å": {"Zn–Se": 2.46, "Zn–Te": 2.62}, "neighbours": {"Zn": "2 Se at 2.46 Å and 2 Te at 2.62 Å [ZnSe₂Te₂ tetrahedron, angles 104 to 115°]", "Te": "4 Zn at 2.62 Å", "Se": "4 Zn at 2.46 Å"}, "shortest_distances_of_other_pairs_Å": {"Zn–Zn": 3.95}, "lowest_mixture_of_other_formulas": [{"formula": "ZnSe", "space_group": "F-43m", "share_of_atoms": 0.5, "formation_energy_eV_per_atom": -0.828, "structure_is_from": "the Materials Project"}, {"formula": "ZnTe", "space_group": "F-43m", "share_of_atoms": 0.5, "formation_energy_eV_per_atom": -0.534, "structure_is_from": "the Materials Project"}], "energy_above_that_mixture_meV_per_atom": 14}, "measured": ["Measured on ZnSe0.5Te0.5 (alloy, F-43m): band gap 2.3 eV.", "Measured on ZnSe0.5Te0.5 (alloy, F-43m): band gap 2.12 eV."], "structure": {"cell": {"a": 5.861, "c": 11.712}, "sites": [["Zn", "8d", 0.274, 0.25, 0.125], ["Te", "4a", 0, 0, 0], ["Se", "4b", 0, 0, 0.5]], "relaxed_in": "r²SCAN+rVV10", "before_relaxation": {"source": "a calculated one from the Alexandria database", "space_group": "I-42d", "cell": {"a": 5.96, "c": 11.902}, "sites": [["Zn", "8d", 0.273, 0.25, 0.125], ["Te", "4a", 0, 0, 0], ["Se", "4b", 0, 0, 0.5]]}}, "notes_on_the_results": {"notes": ["Through its 2 Te and 2 Se, Zn shares corners with 12 Zn (Zn–Se/Te–Zn 107 to 112°).", "An estimate puts this formula's other structure higher. It rests on a stored DFT result in the DFT code's r²SCAN, shifted by a fit to the scale of the DFT code's r²SCAN+rVV10. Only the shift depends on a structure that a learned potential relaxed. The nearest is in space group R3m, and is estimated to lie about 15 meV per atom higher.", "The relaxed crystal is itself among the listed phases, one from Alexandria.", "No moments survive from a start with parallel spins.", "The band gap is direct, at Γ."]}, "run_times": {"relaxation_and_ground_state": ["The learned potential PET-MAD, first guess at the structure, which DFT may not use (8 atoms): 10 s on 4 vCPUs (AMD EPYC).", "r²SCAN+rVV10 single point, 3 runs (8 atoms): from 12 s (32 k-points) to 34 s (75 k-points, spin-polarised) on 4 vCPUs (Intel Xeon), summing to 65 s.", "r²SCAN+rVV10 relaxation (8 atoms, 75 k-points, 5 steps): 29 s on 4 vCPUs (Intel Xeon).", "r²SCAN+rVV10 single point with band energies, 2 runs (8 atoms, 75 k-points): 15 s (bands at 49 k-points) and 17 s (bands at 13 k-points) on 4 vCPUs (Intel Xeon).", "r²SCAN+rVV10+SOC single point with band energies (8 atoms, 32 k-points, bands at 8 k-points): 47 s on 4 vCPUs (Intel Xeon).", "r²SCAN+rVV10+SOC single point with band energies (8 atoms, 32 k-points, with a search for the band edges over many further k-points): 19 s on 16 vCPUs (Intel Xeon).", "Together these used 17 vCPU-minutes."]}}